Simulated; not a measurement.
{"formula": "Sr6YAl(BO3)6", "space_group": "R-3", "property": "point defect", "of": {"defect": "Al vacancy"}, "method": {"name": "r²SCAN supercell at one k-point, searched from several starting structures in PBEsol, corrected for its size, and set against HSE06's band edges", "program": "VASP 6.6.1, with our DFT code for the band edges and the permittivity, and pydefect 0.10.1 for the correction"}, "notes": ["Charges from +3 to −3 were calculated, in a supercell of 128 atoms whose images lie 12.2 Å apart. There, at one mean-value k-point, away from Γ, VASP relaxed 45 defect structures with PBEsol, and then, with r²SCAN, the best at each charge that the defect held. A relaxation stops, often at its first step in the second functional, once it is predicted to gain under 4 meV more in the first or 8 meV in the second, and that gain is counted. One that runs out of steps may have up to 50 meV left. The size correction (after Kumagai and Oba) uses a static permittivity of 10.1 to 10.4 by axis.", "Only the nearest neighbours are listed, so longer bonds may be left out.", "The remaining notes are on the crystal's structure and ground state.", "The gap in r²SCAN is typically 20 to 30% too narrow, by our tests."], "caution": "Some of these results are doubtful; see the notes after them.", "structure": {"cell": {"a": 12.164, "c": 9.089}, "sites": [["Sr", "18f", 0.042, 0.4725, 0.3045], ["Y", "3a", 0, 0, 0], ["Al", "3b", 0, 0, 0.5], ["B", "18f", 0.0573, 0.1901, 0.244], ["O", "18f", 0.0088, 0.2633, 0.195], ["O", "18f", 0.0312, 0.8701, 0.151], ["O", "18f", 0.0413, 0.1494, 0.3884]], "relaxed_in": "r²SCAN", "starting_structure": "a calculated one from the Materials Cloud three-dimensional crystals database, as copied in the data set Massive Atomic Diversity"}, "values": {"stable_charges": null, "transition_levels": null, "formation_energy_with_fermi_level_at_valence_band_top_eV": null, "formation_energy_with_fermi_level_in_mid_gap_eV": null}, "ground_state": {"method": "r²SCAN", "program": "our DFT code", "energy_above_hull_meV_per_atom": 0, "magnetic_order": "none"}, "notes_on_the_results": {"notes": ["The band edges are HSE06's, by our DFT code, 6.8 eV apart. Aligned by the mean electrostatic potential, HSE06's valence-band top lies 0.85 eV below r²SCAN's, and its conduction-band bottom 0.22 eV above r²SCAN's, whose gap is 5.75 eV with the supercell's settings. Unless it is said below, a deep level stays put while those edges move, so its depth changes by that edge's shift.", "The defect's levels aren't settled, since at a charge of 0 and −2 a run didn't finish or didn't settle.", "The study goes on without counting those runs of the defect, so none of the numbers below is settled. As the Fermi level rises through the gap, the defect's charge goes from 0 to −2, then −3. (0/−2) isn't settled: it comes out 1.00 eV above the valence-band top and 5.82 eV below the conduction-band bottom, but would move towards the trapped hole's level by as much as that one is too deep, divided by its change of charge. The crossing (0/−3) doesn't depend on that, and lies 1.47 eV above the valence-band top. (−2/−3) lies 2.42 eV above the valence-band top and 4.40 eV below the conduction-band bottom: its hole traps itself on a pair of O that were 2.37 Å apart. That comes from the closed shell's own orbital, counted from the band edge, which avoids the self-interaction that spreads such a carrier. This level moves with that edge, so HSE06's shift is no part of its depth.", "At a charge of −3, its 6 nearest O (at first 1.92 Å away) move about 0.5 Å outwards. At a charge of 0, with one unpaired electron and 57% of the atoms' spin on one O, one O atom nearby moves 1.5 Å, and then has 1 O at 1.37 Å, while 3 other O atoms move 0.8 to 1.0 Å. At a charge of −2 the defect has the trapped hole. It is shared by two O, which close from 2.37 to 2.19 Å and hold 61% and 30% of its orbital.", "Formation energy, not settled: −0.27 eV with the Fermi level in mid-gap (5.54 eV at the valence-band top and −10.50 eV at the conduction-band bottom), under the conditions of growth that favour the defect most, with a chemical potential, counted from the element at 0 K, of −7.31 eV for Al, in equilibrium with O₂ gas at 1000 K and 1 bar, solid Sr₃(BO₃)₂ from the Materials Project, solid YBO₃ from the Materials Project and solid SrB₂O₄ from the Materials Project. Under the conditions that favour it least, it costs 5.84 eV more. Where the energy is below zero, the defect would form until it had moved the Fermi level.", "At a charge of −2 the defect can capture an electron from the conduction-band bottom, which frees 4.40 eV. Its luminescence isn't settled, since its levels aren't, so these numbers are only for information. The atoms then move, by 3.5 amu^½ Å in mass-weighted distance, and give 1.48 eV to phonons, so the emission peaks at 2.93 eV. Of that relaxation, 0.41 eV is the correction for the cell's size, mostly for the ions' polarisation beyond it. The motion and its forces are only those within the cell. By the forces that set off that motion, the phonons' mean energy is 81 meV, and so the Huang–Rhys factor is 18. That makes the band 0.81 eV wide at half its height in the cold, and 0.85 eV at 300 K. The two states' parabolas cross 1.5 eV up, which is the classical barrier to capture without light. Any error in HSE06's gap passes into these energies.", "At a charge of 0 and −2 at least one starting structure didn't settle, or rearranged the whole cell, and is left out. At a charge of −1 or above, the vacancy's holes can bond the anions around it in many ways. So further starting structures brought those anions together, or moved one towards the empty site. The most promising new structures, if any, were also relaxed in r²SCAN, and count where it finds them clearly lower. A still lower one isn't ruled out. At a charge of +1, r²SCAN's own state would be stable. It is left out, since this method can't put a further hole's energy on the same footing as the trapped first one's, so the defect may well turn positive.", "These further numbers aren't settled. A state at a charge of +1 isn't counted, since this method can't put a further, loosely held hole on the same footing as the trapped first one. If it is counted, then by r²SCAN's own states, at +2, +1, 0, −1, −2 and −3, without the trapped one, (+1/−2) lies 1.28 eV above the valence-band top."], "on_the_method": {"known_error": "This sort of defect wasn't checked systematically, but donors' levels deeper than 0.1 eV were 0.4 eV from measured ones on average, and anion vacancies' 0.6 eV; formation energies were 0.5 eV off for Schottky and Frenkel pairs, nearly all in halides, and a like calculation of neutral oxygen vacancies was 0.8 eV off."}}, "run_times": {"this_property": ["Our DFT code, r²SCAN single point (32 atoms, 3×3×3 k-mesh): 13 s on 4 vCPUs (AMD EPYC).", "Our DFT code, HSE06 single point with band energies (32 atoms, 3×3×3 k-mesh, bands at 1 k-point): 1.7 min on 16 vCPUs (Intel Xeon).", "Our DFT code, r²SCAN single point with band energies (32 atoms, 4×4×4 k-mesh, bands at 4 k-points): 12 s on 16 vCPUs (Intel Xeon).", "Our DFT code, r²SCAN DFPT Γ-point phonons, permittivity and Born charges with their ground state (32 atoms, 3×3×3 k-mesh, further k-points of its own for the field's response): 59 s on 16 vCPUs (AMD EPYC).", "pydefect, finite-size charge corrections, 52 runs: 1 to 4 s each on 4 vCPUs, summing to 2.0 min.", "Its runs, timed or not, include those on the perfect crystal, and any on an element, but not those behind its hull of competing phases."]}}